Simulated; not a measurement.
{"series": "A free film of a compound in the phase tetragonal (P4₂/nmc) with (112) faces, 8 layers of cations thick, at its crystal's own lattice, with 3 × (NH3 taken up) on each face of the cell", "what_changes": "the compound", "about": "These values are gathered from the members' own records, and the series may have further members that aren't given here. A pair of members is compared in the methods that have both. The methods disagree on it if two put it in opposite orders, each by more than any stated margin, and it's otherwise too close to tell if one is within that margin. Signs are counted likewise. A percentage is null where the mean size is within the margin. Agreement between methods doesn't show that they're right.", "quantities": [{"quantity": "the mean surface energy of its two faces, against free NH3 at 0 K, in J/m²", "methods_and_checks": ["Single points, in VASP unless another code is named, on r²SCAN+rVV10 structures that the learned potential PET-MAD searched, at 0 K with static nuclei. One-shot HSE06 is HSE06's energy and levels on r²SCAN+rVV10's orbitals, without self-consistency. r²SCAN+rVV10's adsorption energies of water, with no vibrations, against 10 heats measured on oxides' powders: 39% off on average (our mark is 25%), and 10 are too large in size; the changes between them are 59% off (mark 50%), and 26 of 33 go the right way. This missed our marks. r²SCAN+rVV10's adsorption energies of water and ammonia, with no vibrations, against 6 from thermal desorption off single faces of TiO2 and MgO: 24% off on average (our mark is 25%), and 5 are too large in size; the changes between them are 40% off (mark 50%), and 6 of 6 go the right way. This met our marks. r²SCAN+rVV10's surface energies with water, against 7 measured on powders: 62% off on average (our mark is 25%), and 0 are too large in size; the changes between them are 92% off (mark 50%), and 13 of 17 go the right way. This missed our marks. A search with twice the effort, from another seed, found a lower form, by over 0.02 J/m², in 3 of 34 films with an ending or moved ions that keep their phase. The largest gain was 0.09 J/m², or 8% of their mean surface energy. The records give the forms so found, but a film with no such start may have missed as much."], "members": [{"member": "HfO2", "note": "It has left its phase, as it was cut, and its middle fits the polar orthorhombic (Pca2₁) crystal. The bare film that its change counts from is only metastable, 0.30 J/m² over one that has left the phase, in r²SCAN+rVV10. Some of its molecules are on no cation, and its levels depend on how those are turned, so they aren't compared."}, {"member": "ZrO2", "note": "A film that we count as having left this phase is 0.19 J/m² lower in r²SCAN+rVV10. Any faces with which it leaves its phase are passed over, so its faces needn't be those that it has at other thicknesses. The bare film that its change counts from is only metastable, 0.11 J/m² over one that has left the phase, in r²SCAN+rVV10. Some of its molecules are on no cation, and its levels depend on how those are turned, so they aren't compared.", "r²SCAN+rVV10": 0.419, "r²SCAN": 0.379, "PBEsol": 0.296, "LDA": 0.097, "one-shot HSE06": 0.425}, {"member": "Hf0.5Zr0.5O2", "note": "A film that we count as having left this phase is 0.33 J/m² lower in r²SCAN+rVV10. Any faces with which it leaves its phase are passed over, so its faces needn't be those that it has at other thicknesses. Some of its molecules are on no cation, and its levels depend on how those are turned, so they aren't compared.", "r²SCAN+rVV10": 0.49, "r²SCAN": 0.437, "PBEsol": 0.358, "LDA": 0.174, "one-shot HSE06": 0.47}], "agreement": {"margin": 0.02, "all methods": {"on_each_member's_sign": {"agree": 2, "disagree": 0}, "on_each_pair's_order": {"agree": 1, "disagree": 0}}, "r²SCAN against r²SCAN+rVV10": {"on_each_member's_sign": {"agree": 2, "disagree": 0}, "on_each_pair's_order": {"agree": 1, "disagree": 0}, "mean_difference": -0.0465, "mean_absolute_difference_as_percent_of_the_mean_size": 10.2, "mean_absolute_difference_in_changes_between_members_as_percent_of_their_mean_size": 18.3}, "PBEsol against r²SCAN+rVV10": {"on_each_member's_sign": {"agree": 2, "disagree": 0}, "on_each_pair's_order": {"agree": 1, "disagree": 0}, "mean_difference": -0.128, "mean_absolute_difference_as_percent_of_the_mean_size": 28.1, "mean_absolute_difference_in_changes_between_members_as_percent_of_their_mean_size": 12.7}, "LDA against r²SCAN+rVV10": {"on_each_member's_sign": {"agree": 2, "disagree": 0}, "on_each_pair's_order": {"agree": 1, "disagree": 0}, "mean_difference": -0.319, "mean_absolute_difference_as_percent_of_the_mean_size": 70.2, "mean_absolute_difference_in_changes_between_members_as_percent_of_their_mean_size": 8.5}, "one-shot HSE06 against r²SCAN+rVV10": {"on_each_member's_sign": {"agree": 2, "disagree": 0}, "on_each_pair's_order": {"agree": 1, "disagree": 0}, "mean_difference": -0.007, "mean_absolute_difference_as_percent_of_the_mean_size": 2.9, "mean_absolute_difference_in_changes_between_members_as_percent_of_their_mean_size": 36.6}}}, {"quantity": "the film's energy over the compound's usual crystal, against free NH3 at 0 K, in meV per cation", "methods_and_checks": ["Single points, in VASP unless another code is named, on r²SCAN+rVV10 structures that the learned potential PET-MAD searched, at 0 K with static nuclei. One-shot HSE06 is HSE06's energy and levels on r²SCAN+rVV10's orbitals, without self-consistency. r²SCAN+rVV10's adsorption energies of water, with no vibrations, against 10 heats measured on oxides' powders: 39% off on average (our mark is 25%), and 10 are too large in size; the changes between them are 59% off (mark 50%), and 26 of 33 go the right way. This missed our marks. r²SCAN+rVV10's adsorption energies of water and ammonia, with no vibrations, against 6 from thermal desorption off single faces of TiO2 and MgO: 24% off on average (our mark is 25%), and 5 are too large in size; the changes between them are 40% off (mark 50%), and 6 of 6 go the right way. This met our marks. r²SCAN+rVV10's surface energies with water, against 7 measured on powders: 62% off on average (our mark is 25%), and 0 are too large in size; the changes between them are 92% off (mark 50%), and 13 of 17 go the right way. This missed our marks. A search with twice the effort, from another seed, found a lower form, by over 0.02 J/m², in 3 of 34 films with an ending or moved ions that keep their phase. The largest gain was 0.09 J/m², or 8% of their mean surface energy. The records give the forms so found, but a film with no such start may have missed as much."], "members": [{"member": "HfO2", "note": "It has left its phase, as it was cut, and its middle fits the polar orthorhombic (Pca2₁) crystal. The bare film that its change counts from is only metastable, 0.30 J/m² over one that has left the phase, in r²SCAN+rVV10. Some of its molecules are on no cation, and its levels depend on how those are turned, so they aren't compared.", "r²SCAN+rVV10": 140.6, "r²SCAN": 147.4, "PBEsol": 116.0, "LDA": 37.5, "one-shot HSE06": 166.8}, {"member": "ZrO2", "note": "A film that we count as having left this phase is 0.19 J/m² lower in r²SCAN+rVV10. Any faces with which it leaves its phase are passed over, so its faces needn't be those that it has at other thicknesses. The bare film that its change counts from is only metastable, 0.11 J/m² over one that has left the phase, in r²SCAN+rVV10. Some of its molecules are on no cation, and its levels depend on how those are turned, so they aren't compared.", "r²SCAN+rVV10": 181.8, "r²SCAN": 189.2, "PBEsol": 164.1, "LDA": 82.6, "one-shot HSE06": 219.2}, {"member": "Hf0.5Zr0.5O2", "note": "A film that we count as having left this phase is 0.33 J/m² lower in r²SCAN+rVV10. Any faces with which it leaves its phase are passed over, so its faces needn't be those that it has at other thicknesses. Some of its molecules are on no cation, and its levels depend on how those are turned, so they aren't compared.", "r²SCAN+rVV10": 235.1, "r²SCAN": 239.2, "PBEsol": 208.9, "LDA": 134.4, "one-shot HSE06": 260.5}], "agreement": {"margin": 3.0, "all methods": {"on_each_member's_sign": {"agree": 3, "disagree": 0}, "on_each_pair's_order": {"agree": 3, "disagree": 0}}, "r²SCAN against r²SCAN+rVV10": {"on_each_member's_sign": {"agree": 3, "disagree": 0}, "on_each_pair's_order": {"agree": 3, "disagree": 0}, "mean_difference": 6.1, "mean_absolute_difference_as_percent_of_the_mean_size": 3.3, "mean_absolute_difference_in_changes_between_members_as_percent_of_their_mean_size": 3.5}, "PBEsol against r²SCAN+rVV10": {"on_each_member's_sign": {"agree": 3, "disagree": 0}, "on_each_pair's_order": {"agree": 3, "disagree": 0}, "mean_difference": -22.8, "mean_absolute_difference_as_percent_of_the_mean_size": 12.3, "mean_absolute_difference_in_changes_between_members_as_percent_of_their_mean_size": 9.0}, "LDA against r²SCAN+rVV10": {"on_each_member's_sign": {"agree": 3, "disagree": 0}, "on_each_pair's_order": {"agree": 3, "disagree": 0}, "mean_difference": -101.0, "mean_absolute_difference_as_percent_of_the_mean_size": 54.3, "mean_absolute_difference_in_changes_between_members_as_percent_of_their_mean_size": 4.1}, "one-shot HSE06 against r²SCAN+rVV10": {"on_each_member's_sign": {"agree": 3, "disagree": 0}, "on_each_pair's_order": {"agree": 3, "disagree": 0}, "mean_difference": 29.7, "mean_absolute_difference_as_percent_of_the_mean_size": 16.0, "mean_absolute_difference_in_changes_between_members_as_percent_of_their_mean_size": 12.7}}}, {"quantity": "the energy of the change from the bare film, against free NH3 at 0 K, in eV for each (NH3 taken up)", "methods_and_checks": ["Single points, in VASP unless another code is named, on r²SCAN+rVV10 structures that the learned potential PET-MAD searched, at 0 K with static nuclei. One-shot HSE06 is HSE06's energy and levels on r²SCAN+rVV10's orbitals, without self-consistency. r²SCAN+rVV10's adsorption energies of water, with no vibrations, against 10 heats measured on oxides' powders: 39% off on average (our mark is 25%), and 10 are too large in size; the changes between them are 59% off (mark 50%), and 26 of 33 go the right way. This missed our marks. r²SCAN+rVV10's adsorption energies of water and ammonia, with no vibrations, against 6 from thermal desorption off single faces of TiO2 and MgO: 24% off on average (our mark is 25%), and 5 are too large in size; the changes between them are 40% off (mark 50%), and 6 of 6 go the right way. This met our marks. r²SCAN+rVV10's surface energies with water, against 7 measured on powders: 62% off on average (our mark is 25%), and 0 are too large in size; the changes between them are 92% off (mark 50%), and 13 of 17 go the right way. This missed our marks. A search with twice the effort, from another seed, found a lower form, by over 0.02 J/m², in 3 of 34 films with an ending or moved ions that keep their phase. The largest gain was 0.09 J/m², or 8% of their mean surface energy. The records give the forms so found, but a film with no such start may have missed as much."], "members": [{"member": "HfO2", "note": "It has left its phase, as it was cut, and its middle fits the polar orthorhombic (Pca2₁) crystal. The bare film that its change counts from is only metastable, 0.30 J/m² over one that has left the phase, in r²SCAN+rVV10. Some of its molecules are on no cation, and its levels depend on how those are turned, so they aren't compared.", "r²SCAN+rVV10": -1.545, "r²SCAN": -1.388, "PBEsol": -1.339, "LDA": -1.652, "one-shot HSE06": -1.251}, {"member": "ZrO2", "note": "A film that we count as having left this phase is 0.19 J/m² lower in r²SCAN+rVV10. Any faces with which it leaves its phase are passed over, so its faces needn't be those that it has at other thicknesses. The bare film that its change counts from is only metastable, 0.11 J/m² over one that has left the phase, in r²SCAN+rVV10. Some of its molecules are on no cation, and its levels depend on how those are turned, so they aren't compared.", "r²SCAN+rVV10": -1.146, "r²SCAN": -0.982, "PBEsol": -0.976, "LDA": -1.339, "one-shot HSE06": -0.853}], "agreement": {"margin": 0.03, "all methods": {"on_each_member's_sign": {"agree": 2, "disagree": 0}, "on_each_pair's_order": {"agree": 1, "disagree": 0}}, "r²SCAN against r²SCAN+rVV10": {"on_each_member's_sign": {"agree": 2, "disagree": 0}, "on_each_pair's_order": {"agree": 1, "disagree": 0}, "mean_difference": 0.16, "mean_absolute_difference_as_percent_of_the_mean_size": 11.9, "mean_absolute_difference_in_changes_between_members_as_percent_of_their_mean_size": 1.8}, "PBEsol against r²SCAN+rVV10": {"on_each_member's_sign": {"agree": 2, "disagree": 0}, "on_each_pair's_order": {"agree": 1, "disagree": 0}, "mean_difference": 0.188, "mean_absolute_difference_as_percent_of_the_mean_size": 14.0, "mean_absolute_difference_in_changes_between_members_as_percent_of_their_mean_size": 9.0}, "LDA against r²SCAN+rVV10": {"on_each_member's_sign": {"agree": 2, "disagree": 0}, "on_each_pair's_order": {"agree": 1, "disagree": 0}, "mean_difference": -0.15, "mean_absolute_difference_as_percent_of_the_mean_size": 11.1, "mean_absolute_difference_in_changes_between_members_as_percent_of_their_mean_size": 21.6}, "one-shot HSE06 against r²SCAN+rVV10": {"on_each_member's_sign": {"agree": 2, "disagree": 0}, "on_each_pair's_order": {"agree": 1, "disagree": 0}, "mean_difference": 0.293, "mean_absolute_difference_as_percent_of_the_mean_size": 21.8, "mean_absolute_difference_in_changes_between_members_as_percent_of_their_mean_size": 0.3}}}, {"quantity": "the mean surface stress, in N/m", "methods_and_checks": ["Single points, in VASP unless another code is named, on r²SCAN+rVV10 structures that the learned potential PET-MAD searched, at 0 K with static nuclei. One-shot HSE06 is HSE06's energy and levels on r²SCAN+rVV10's orbitals, without self-consistency. It hasn't been checked against measurements. A search with twice the effort, from another seed, found a lower form, by over 0.02 J/m², in 3 of 34 films with an ending or moved ions that keep their phase. The largest gain was 0.09 J/m², or 8% of their mean surface energy. The records give the forms so found, but a film with no such start may have missed as much."], "members": [{"member": "HfO2", "note": "It has left its phase, as it was cut, and its middle fits the polar orthorhombic (Pca2₁) crystal. The bare film that its change counts from is only metastable, 0.30 J/m² over one that has left the phase, in r²SCAN+rVV10. Some of its molecules are on no cation, and its levels depend on how those are turned, so they aren't compared."}, {"member": "ZrO2", "note": "A film that we count as having left this phase is 0.19 J/m² lower in r²SCAN+rVV10. Any faces with which it leaves its phase are passed over, so its faces needn't be those that it has at other thicknesses. The bare film that its change counts from is only metastable, 0.11 J/m² over one that has left the phase, in r²SCAN+rVV10. Some of its molecules are on no cation, and its levels depend on how those are turned, so they aren't compared.", "r²SCAN+rVV10": 0.6}, {"member": "Hf0.5Zr0.5O2", "note": "A film that we count as having left this phase is 0.33 J/m² lower in r²SCAN+rVV10. Any faces with which it leaves its phase are passed over, so its faces needn't be those that it has at other thicknesses. Some of its molecules are on no cation, and its levels depend on how those are turned, so they aren't compared.", "r²SCAN+rVV10": -0.63}]}]}